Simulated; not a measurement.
{"material": "amorphous Si₀.₈Sc₀.₂O₁.₉ on GaN", "family": "amorphous insulators on GaN and silicon carbide", "design": {"channel": "GaN", "host": "Si", "guest": "Sc", "share": 0.2, "nitrogen": 0}, "what": "one periodic stack of amorphous Si₀.₈Sc₀.₂O₁.₉ and GaN(0001), with two interfaces", "formula": "Ga120Sc8H18N120O85Si32", "method": "Quenched from the melt with the learned potential PET-MAD, and partly relaxed in r²SCAN with the channel's inner planes held. The barriers use this stack's line-up, HSE06 edges for the channel, and dielectric-dependent PBE0 edges for the vibrating glass. The channel is two mirrored halves, whose backs are capped with hydrogen and face each other across a gap.", "check_against_measurements": {"summary": "Barriers for holes were compared with 18 photoemission values from three groups, mostly of simple oxides on GaN. A change of insulator within one group's values was 0.63 eV off, against 1.03 eV for predicting no change, but among the metal oxides alone it was hardly better than predicting no change. Barriers for electrons failed the same check (1.6 eV off, no better than no change), and oxynitrides, the interface's own dipole and the other properties are unchecked.", "properties": {"barrier for holes": {"bar": "missed, with an error in a change of 0.63 eV, where 0.5 was allowed and predicting no change gives 1.03", "least_change_taken_as_resolved": "0.65 eV"}}, "failed": {"barrier for electrons": "an error in a change of 1.63 eV, against a bar of 0.50 and 1.60 for predicting no change"}}, "known_limit": "Against 12 measured cases on GaN and SiC, ten of this method's conduction edges were within about 0.8 eV, as often high as low. MgO's was about 3 eV too low, and that of an oxide of Al and Ti 1.5 eV too high. So a change in the barrier for electrons between insulators was no better than predicting none.", "caveats": ["By our own rule, a cell is partly crystallised if its cations' strongest Bragg peak is over half a perfect crystal's. Glassy ones have 0.15 to 0.4 of it, and some lie between.", "The hybrid's gaps of these glasses can miss those of real films by about 2 eV either way. Silica's is 9.9 eV against a measured 8.9 (Afanas'ev and Stesmans, 2000), and MgO's barriers on GaN are 2.3 eV for holes and 0.1 for electrons, against a measured 1.2 and 2.8 (Supardan and colleagues, 2019)."], "against_photoemission": "This very pair wasn't compared. In the check's SiO₂ on GaN, the barrier for holes is within 0.1 eV of the median of 2 series of measurements (whose values span 1.2 eV). This design may miss by another amount.", "quench_ps": 13.8, "partly_crystallised": false, "strongest_bragg_peak_of_the_cations": 0.185, "barriers_ev": {"electrons": 4.578, "holes": 1.321}, "r2scan_gap_at_one_k_point_ev": 1.357, "largest_force_left_ev_angstrom": 0.104, "structure_from_learned_potential": {"lattice_angstrom": [[9.567, 5.524, 0.0], [-9.567, 5.524, 0.0], [0.0, 0.0, 47.415]], "sites_fractional": [["Ga", 0.0061, 0.5033, 0.59], ["Ga", 0.1702, 0.8313, 0.5902], ["Ga", 0.002, 0.0087, 0.5913], ["Ga", 0.1729, 0.3375, 0.5929], ["Ga", 0.3379, 0.6646, 0.593], ["Ga", 0.3308, 0.1603, 0.5939], ["Ga", 0.5123, 0.5037, 0.593], ["Ga", 0.6727, 0.8369, 0.5906], ["Ga", 0.4994, 0.9969, 0.5915], ["Ga", 0.6714, 0.3338, 0.5926], ["Ga", 0.8382, 0.6716, 0.5915], ["Ga", 0.8346, 0.1693, 0.5903], ["N", 0.1744, 0.6665, 0.5771], ["N", 0.3343, 0.9993, 0.578], ["N", 0.172, 0.1715, 0.5785], ["N", 0.3422, 0.4994, 0.579], ["N", 0.5028, 0.8312, 0.5785], ["N", 0.5006, 0.3292, 0.5805], ["N", 0.6731, 0.6697, 0.5776], ["N", 0.8377, 0.006, 0.5772], ["N", 0.6662, 0.1655, 0.5781], ["N", 0.8365, 0.504, 0.5786], ["N", 0.0027, 0.8399, 0.579], ["N", 0.0047, 0.3336, 0.578], ["Ga", 0.1684, 0.6666, 0.5366], ["Ga", 0.3337, 0.0005, 0.5371], ["Ga", 0.168, 0.168, 0.5374], ["Ga", 0.3346, 0.4998, 0.5377], ["Ga", 0.4998, 0.8326, 0.5373], ["Ga", 0.4995, 0.3323, 0.5382], ["Ga", 0.6672, 0.6667, 0.5368], ["Ga", 0.8341, 0.0009, 0.5365], ["Ga", 0.6663, 0.1663, 0.537], ["Ga", 0.8334, 0.5004, 0.5371], ["Ga", 0.0, 0.8343, 0.5372], ["Ga", 0.0011, 0.333, 0.5369], ["N", 0.0, 0.5, 0.5235], ["N", 0.1667, 0.8333, 0.5235], ["N", 0.0, 0.0, 0.5235], ["N", 0.1667, 0.3333, 0.5235], ["N", 0.3333, 0.6667, 0.5235], ["N", 0.3333, 0.1667, 0.5235], ["N", 0.5, 0.5, 0.5235], ["N", 0.6667, 0.8333, 0.5235], ["N", 0.5, 0.0, 0.5235], ["N", 0.6667, 0.3333, 0.5235], ["N", 0.8333, 0.6667, 0.5235], ["N", 0.8333, 0.1667, 0.5235], ["Ga", 0.0, 0.5, 0.4822], ["Ga", 0.1667, 0.8333, 0.4822], ["Ga", 0.0, 0.0, 0.4822], ["Ga", 0.1667, 0.3333, 0.4822], ["Ga", 0.3333, 0.6667, 0.4822], ["Ga", 0.3333, 0.1667, 0.4822], ["Ga", 0.5, 0.5, 0.4822], ["Ga", 0.6667, 0.8333, 0.4822], ["Ga", 0.5, 0.0, 0.4822], ["Ga", 0.6667, 0.3333, 0.4822], ["Ga", 0.8333, 0.6667, 0.4822], ["Ga", 0.8333, 0.1667, 0.4822], ["N", 0.1667, 0.6667, 0.4687], ["N", 0.3333, 1.0, 0.4687], ["N", 0.1667, 0.1667, 0.4687], ["N", 0.3333, 0.5, 0.4687], ["N", 0.5, 0.8333, 0.4687], ["N", 0.5, 0.3333, 0.4687], ["N", 0.6667, 0.6667, 0.4687], ["N", 0.8333, 1.0, 0.4687], ["N", 0.6667, 0.1667, 0.4687], ["N", 0.8333, 0.5, 0.4687], ["N", 0.0, 0.8333, 0.4687], ["N", 1.0, 0.3333, 0.4687], ["Ga", 0.1667, 0.6667, 0.4274], ["Ga", 0.3333, 1.0, 0.4274], ["Ga", 0.1667, 0.1667, 0.4274], ["Ga", 0.3333, 0.5, 0.4274], ["Ga", 0.5, 0.8333, 0.4274], ["Ga", 0.5, 0.3333, 0.4274], ["Ga", 0.6667, 0.6667, 0.4274], ["Ga", 0.8333, 1.0, 0.4274], ["Ga", 0.6667, 0.1667, 0.4274], ["Ga", 0.8333, 0.5, 0.4274], ["Ga", 0.0, 0.8333, 0.4274], ["Ga", 1.0, 0.3333, 0.4274], ["N", 0.0, 0.5, 0.4139], ["N", 0.1667, 0.8333, 0.4139], ["N", 0.0, 0.0, 0.4139], ["N", 0.1667, 0.3333, 0.4139], ["N", 0.3333, 0.6667, 0.4139], ["N", 0.3333, 0.1667, 0.4139], ["N", 0.5, 0.5, 0.4139], ["N", 0.6667, 0.8333, 0.4139], ["N", 0.5, 0.0, 0.4139], ["N", 0.6667, 0.3333, 0.4139], ["N", 0.8333, 0.6667, 0.4139], ["N", 0.8333, 0.1667, 0.4139], ["Ga", 0.0, 0.5, 0.3726], ["Ga", 0.1667, 0.8333, 0.3726], ["Ga", 0.0, 0.0, 0.3726], ["Ga", 0.1667, 0.3333, 0.3726], ["Ga", 0.3333, 0.6667, 0.3726], ["Ga", 0.3333, 0.1667, 0.3726], ["Ga", 0.5, 0.5, 0.3726], ["Ga", 0.6667, 0.8333, 0.3726], ["Ga", 0.5, 0.0, 0.3726], ["Ga", 0.6667, 0.3333, 0.3726], ["Ga", 0.8333, 0.6667, 0.3726], ["Ga", 0.8333, 0.1667, 0.3726], ["N", 0.1667, 0.6667, 0.3591], ["N", 0.3333, 1.0, 0.3591], ["N", 0.1667, 0.1667, 0.3591], ["N", 0.3333, 0.5, 0.3591], ["N", 0.5, 0.8333, 0.3591], ["N", 0.5, 0.3333, 0.3591], ["N", 0.6667, 0.6667, 0.3591], ["N", 0.8333, 1.0, 0.3591], ["N", 0.6667, 0.1667, 0.3591], ["N", 0.8333, 0.5, 0.3591], ["N", 0.0, 0.8333, 0.3591], ["N", 1.0, 0.3333, 0.3591], ["H", 0.3333, 1.0, 0.3376], ["H", 0.1667, 0.1667, 0.3376], ["H", 0.3333, 0.5, 0.3376], ["H", 0.5, 0.8333, 0.3376], ["H", 0.6667, 0.6667, 0.3376], ["H", 0.6667, 0.1667, 0.3376], ["H", 0.8333, 0.5, 0.3376], ["H", 0.0, 0.8333, 0.3376], ["H", 1.0, 0.3333, 0.3376], ["Ga", 0.0011, 0.5029, 0.0016], ["Ga", 0.1583, 0.8315, 0.0006], ["Ga", 0.9969, 0.002, 0.9976], ["Ga", 0.1594, 0.3321, 0.9969], ["Ga", 0.332, 0.6647, 0.006], ["Ga", 0.3259, 0.1689, 0.0001], ["Ga", 0.5116, 0.4969, 0.0006], ["Ga", 0.6622, 0.8293, 0.0003], ["Ga", 0.4961, 0.005, 0.0062], ["Ga", 0.6602, 0.3473, 0.0009], ["Ga", 0.8351, 0.6768, 0.9991], ["Ga", 0.8349, 0.175, 0.9984], ["N", 0.1687, 0.6684, 0.015], ["N", 0.3273, 0.0001, 0.0129], ["N", 0.1601, 0.1691, 0.0129], ["N", 0.3379, 0.4982, 0.0106], ["N", 0.4976, 0.8372, 0.0135], ["N", 0.4901, 0.3266, 0.0165], ["N", 0.6662, 0.6666, 0.015], ["N", 0.8266, 0.002, 0.0116], ["N", 0.6635, 0.1748, 0.0115], ["N", 0.8341, 0.507, 0.0129], ["N", 0.9968, 0.8402, 0.0146], ["N", 0.9995, 0.3358, 0.0148], ["Ga", 0.1655, 0.6668, 0.056], ["Ga", 0.3306, 0.0003, 0.0552], ["Ga", 0.1648, 0.1667, 0.054], ["Ga", 0.3334, 0.4967, 0.0544], ["Ga", 0.5013, 0.8337, 0.0561], ["Ga", 0.4985, 0.3321, 0.0562], ["Ga", 0.6673, 0.6662, 0.0553], ["Ga", 0.8339, 0.0008, 0.0536], ["Ga", 0.669, 0.1699, 0.0549], ["Ga", 0.8338, 0.5019, 0.0545], ["Ga", 0.9985, 0.8345, 0.0548], ["Ga", 0.0007, 0.3334, 0.0549], ["N", 0.0, 0.5, 0.0683], ["N", 0.1667, 0.8333, 0.0683], ["N", 0.0, 0.0, 0.0683], ["N", 0.1667, 0.3333, 0.0683], ["N", 0.3333, 0.6667, 0.0683], ["N", 0.3333, 0.1667, 0.0683], ["N", 0.5, 0.5, 0.0683], ["N", 0.6667, 0.8333, 0.0683], ["N", 0.5, 0.0, 0.0683], ["N", 0.6667, 0.3333, 0.0683], ["N", 0.8333, 0.6667, 0.0683], ["N", 0.8333, 0.1667, 0.0683], ["Ga", 0.0, 0.5, 0.1095], ["Ga", 0.1667, 0.8333, 0.1095], ["Ga", 0.0, 0.0, 0.1095], ["Ga", 0.1667, 0.3333, 0.1095], ["Ga", 0.3333, 0.6667, 0.1095], ["Ga", 0.3333, 0.1667, 0.1095], ["Ga", 0.5, 0.5, 0.1095], ["Ga", 0.6667, 0.8333, 0.1095], ["Ga", 0.5, 0.0, 0.1095], ["Ga", 0.6667, 0.3333, 0.1095], ["Ga", 0.8333, 0.6667, 0.1095], ["Ga", 0.8333, 0.1667, 0.1095], ["N", 0.1667, 0.6667, 0.1231], ["N", 0.3333, 1.0, 0.1231], ["N", 0.1667, 0.1667, 0.1231], ["N", 0.3333, 0.5, 0.1231], ["N", 0.5, 0.8333, 0.1231], ["N", 0.5, 0.3333, 0.1231], ["N", 0.6667, 0.6667, 0.1231], ["N", 0.8333, 1.0, 0.1231], ["N", 0.6667, 0.1667, 0.1231], ["N", 0.8333, 0.5, 0.1231], ["N", 0.0, 0.8333, 0.1231], ["N", 1.0, 0.3333, 0.1231], ["Ga", 0.1667, 0.6667, 0.1643], ["Ga", 0.3333, 1.0, 0.1643], ["Ga", 0.1667, 0.1667, 0.1643], ["Ga", 0.3333, 0.5, 0.1643], ["Ga", 0.5, 0.8333, 0.1643], ["Ga", 0.5, 0.3333, 0.1643], ["Ga", 0.6667, 0.6667, 0.1643], ["Ga", 0.8333, 1.0, 0.1643], ["Ga", 0.6667, 0.1667, 0.1643], ["Ga", 0.8333, 0.5, 0.1643], ["Ga", 0.0, 0.8333, 0.1643], ["Ga", 1.0, 0.3333, 0.1643], ["N", 0.0, 0.5, 0.1778], ["N", 0.1667, 0.8333, 0.1778], ["N", 0.0, 0.0, 0.1778], ["N", 0.1667, 0.3333, 0.1778], ["N", 0.3333, 0.6667, 0.1778], ["N", 0.3333, 0.1667, 0.1778], ["N", 0.5, 0.5, 0.1778], ["N", 0.6667, 0.8333, 0.1778], ["N", 0.5, 0.0, 0.1778], ["N", 0.6667, 0.3333, 0.1778], ["N", 0.8333, 0.6667, 0.1778], ["N", 0.8333, 0.1667, 0.1778], ["Ga", 0.0, 0.5, 0.2191], ["Ga", 0.1667, 0.8333, 0.2191], ["Ga", 0.0, 0.0, 0.2191], ["Ga", 0.1667, 0.3333, 0.2191], ["Ga", 0.3333, 0.6667, 0.2191], ["Ga", 0.3333, 0.1667, 0.2191], ["Ga", 0.5, 0.5, 0.2191], ["Ga", 0.6667, 0.8333, 0.2191], ["Ga", 0.5, 0.0, 0.2191], ["Ga", 0.6667, 0.3333, 0.2191], ["Ga", 0.8333, 0.6667, 0.2191], ["Ga", 0.8333, 0.1667, 0.2191], ["N", 0.1667, 0.6667, 0.2326], ["N", 0.3333, 1.0, 0.2326], ["N", 0.1667, 0.1667, 0.2326], ["N", 0.3333, 0.5, 0.2326], ["N", 0.5, 0.8333, 0.2326], ["N", 0.5, 0.3333, 0.2326], ["N", 0.6667, 0.6667, 0.2326], ["N", 0.8333, 1.0, 0.2326], ["N", 0.6667, 0.1667, 0.2326], ["N", 0.8333, 0.5, 0.2326], ["N", 0.0, 0.8333, 0.2326], ["N", 1.0, 0.3333, 0.2326], ["H", 0.3333, 1.0, 0.2541], ["H", 0.1667, 0.1667, 0.2541], ["H", 0.3333, 0.5, 0.2541], ["H", 0.5, 0.8333, 0.2541], ["H", 0.6667, 0.6667, 0.2541], ["H", 0.6667, 0.1667, 0.2541], ["H", 0.8333, 0.5, 0.2541], ["H", 0.0, 0.8333, 0.2541], ["H", 1.0, 0.3333, 0.2541], ["O", 0.4116, 0.8903, 0.8931], ["O", 0.0047, 0.0243, 0.9599], ["O", 0.6303, 0.1296, 0.6693], ["O", 0.9979, 0.6249, 0.6713], ["Si", 0.5842, 0.2278, 0.7866], ["O", 0.4305, 0.2399, 0.8428], ["Si", 0.0138, 0.4944, 0.6605], ["Si", 0.0201, 0.7488, 0.6498], ["O", 0.8531, 0.6545, 0.7244], ["O", 0.6161, 0.5882, 0.9275], ["O", 0.5318, 0.0701, 0.8522], ["O", 0.8499, 0.0067, 0.6735], ["O", 0.9658, 0.3796, 0.9162], ["O", 0.2415, 0.2264, 0.781], ["Si", 0.0722, 0.9438, 0.8745], ["O", 0.138, 0.5416, 0.8451], ["Si", 0.1503, 0.0548, 0.6498], ["Si", 0.7852, 0.2864, 0.7365], ["O", 0.5779, 0.8694, 0.6676], ["O", 0.07, 0.8996, 0.6645], ["O", 0.6159, 0.4468, 0.9718], ["O", 0.726, 0.3664, 0.7176], ["O", 0.8569, 0.6814, 0.6346], ["Si", 0.0193, 0.3715, 0.77], ["Si", 0.2749, 0.897, 0.9018], ["O", 0.1752, 0.372, 0.8807], ["O", 0.0353, 0.9286, 0.9088], ["Si", 0.2395, 0.4751, 0.8526], ["Sc", 0.4195, 0.5485, 0.7121], ["Si", 0.1684, 0.1611, 0.7115], ["O", 0.1951, 0.0386, 0.7221], ["O", 0.1661, 0.1622, 0.6766], ["O", 0.0102, 0.4856, 0.6274], ["Si", 0.8905, 0.0992, 0.7417], ["O", 0.2892, 0.1092, 0.6319], ["O", 0.8285, 0.717, 0.9613], ["Si", 0.7336, 0.5143, 0.7103], ["O", 0.2724, 0.2335, 0.9107], ["O", 0.343, 0.6326, 0.6308], ["Sc", 0.8634, 0.7767, 0.7566], ["Si", 0.3382, 0.8208, 0.7118], ["O", 0.6725, 0.1048, 0.9002], ["O", 0.6817, 0.336, 0.8707], ["O", 0.937, 0.8019, 0.7985], ["O", 0.1106, 0.7901, 0.9654], ["O", 0.3842, 0.7057, 0.7166], ["O", 0.8492, 0.2277, 0.9619], ["O", 0.4545, 0.8077, 0.8238], ["Sc", 0.2589, 0.2023, 0.8235], ["O", 0.2036, 0.9864, 0.8152], ["O", 0.791, 0.8782, 0.9255], ["O", 0.3831, 0.9076, 0.6824], ["O", 0.0311, 0.0636, 0.6303], ["Si", 0.5728, 0.4866, 0.7611], ["O", 0.335, 0.2015, 0.9631], ["Sc", 0.0021, 0.6576, 0.9375], ["O", 0.1499, 0.7364, 0.8082], ["Si", 0.0458, 0.5701, 0.8219], ["Si", 0.565, 0.9878, 0.8793], ["O", 0.5877, 0.5001, 0.7255], ["O", 0.5809, 0.5261, 0.6295], ["O", 0.3304, 0.0297, 0.9241], ["Si", 0.5255, 0.7445, 0.8454], ["O", 0.5275, 0.3025, 0.9246], ["O", 0.1794, 0.3512, 0.6331], ["O", 0.0135, 0.4518, 0.7976], ["Si", 0.2127, 0.9114, 0.7349], ["O", 0.8872, 0.3372, 0.6708], ["O", 0.6078, 0.8764, 0.8681], ["O", 0.8376, 0.9391, 0.7488], ["O", 0.0136, 0.5052, 0.9633], ["O", 0.1552, 0.7466, 0.9118], ["O", 0.3744, 0.9426, 0.7372], ["O", 0.2824, 0.3131, 0.7259], ["O", 0.2426, 0.3712, 0.8292], ["O", 0.1529, 0.4986, 0.6727], ["O", 0.1325, 0.7772, 0.6265], ["O", 0.428, 0.4935, 0.7618], ["O", 0.7889, 0.4822, 0.9284], ["Si", 0.7504, 0.2446, 0.6494], ["O", 0.6392, 0.7025, 0.8353], ["Si", 0.699, 0.6029, 0.6526], ["O", 0.9421, 0.8312, 0.8575], ["O", 0.6031, 0.7555, 0.9652], ["Si", 0.5766, 0.2423, 0.8465], ["Sc", 0.7688, 0.3081, 0.9036], ["O", 0.9457, 0.1995, 0.7703], ["Si", 0.9937, 0.3576, 0.9482], ["O", 0.6969, 0.2306, 0.7651], ["Sc", 0.8113, 0.6889, 0.8312], ["Si", 0.1445, 0.223, 0.892], ["Si", 0.9573, 0.9951, 0.9274], ["Si", 0.3606, 0.1862, 0.9302], ["O", 0.0231, 0.1513, 0.7197], ["O", 0.7011, 0.3302, 0.6305], ["O", 0.7338, 0.8565, 0.6264], ["O", 0.6603, 0.2916, 0.8166], ["Si", 0.1008, 0.8501, 0.7977], ["O", 0.6999, 0.6172, 0.7757], ["O", 0.1125, 0.8635, 0.7626], ["O", 0.707, 0.503, 0.6765], ["O", 0.911, 0.574, 0.8322], ["O", 0.2162, 0.9358, 0.8732], ["O", 0.4598, 0.0726, 0.7926], ["Si", 0.709, 0.7374, 0.944], ["Sc", 0.3775, 0.9306, 0.8214], ["Si", 0.5133, 0.9687, 0.6608], ["O", 0.1302, 0.3519, 0.9598], ["O", 0.7904, 0.1483, 0.7253], ["Si", 0.2731, 0.3509, 0.7609], ["O", 0.6988, 0.7234, 0.6725], ["O", 0.3926, 0.606, 0.8602], ["Si", 0.2726, 0.4995, 0.6511], ["O", 0.1697, 0.7746, 0.7149], ["O", 0.9443, 0.4062, 0.7444], ["O", 0.0018, 0.1416, 0.9111], ["O", 0.4712, 0.9688, 0.6289], ["O", 0.8262, 0.1725, 0.6303], ["Sc", 0.9803, 0.1826, 0.658], ["O", 0.5383, 0.3362, 0.7727], ["Si", 0.6373, 0.4575, 0.9365], ["O", 0.1796, 0.4256, 0.7611], ["O", 0.3788, 0.4937, 0.674], ["O", 0.1218, 0.1109, 0.8656], ["Si", 0.7193, 0.8705, 0.6596]]}, "structure_after_r2scan": {"lattice_angstrom": [[9.567, 5.524, 0.0], [-9.567, 5.524, 0.0], [0.0, 0.0, 47.415]], "sites_fractional": [["Ga", 0.0046, 0.5016, 0.5901], ["Ga", 0.1692, 0.8298, 0.5902], ["Ga", 0.0008, 0.0071, 0.5914], ["Ga", 0.172, 0.3358, 0.5925], ["Ga", 0.3364, 0.6631, 0.5931], ["Ga", 0.3292, 0.1586, 0.5938], ["Ga", 0.5113, 0.5026, 0.5929], ["Ga", 0.672, 0.8356, 0.5905], ["Ga", 0.4983, 0.9948, 0.5913], ["Ga", 0.669, 0.3315, 0.5923], ["Ga", 0.8369, 0.6698, 0.5916], ["Ga", 0.8331, 0.1682, 0.5904], ["N", 0.173, 0.6648, 0.5771], ["N", 0.3334, 0.9979, 0.5779], ["N", 0.1707, 0.1697, 0.5783], ["N", 0.3416, 0.4986, 0.579], ["N", 0.5018, 0.8291, 0.5784], ["N", 0.4989, 0.3279, 0.5803], ["N", 0.6726, 0.6686, 0.5775], ["N", 0.8369, 0.0052, 0.5771], ["N", 0.6649, 0.1638, 0.5779], ["N", 0.8349, 0.5022, 0.5786], ["N", 0.0016, 0.8383, 0.579], ["N", 0.0036, 0.3325, 0.5779], ["Ga", 0.1683, 0.6664, 0.5367], ["Ga", 0.3335, 0.0004, 0.5371], ["Ga", 0.1679, 0.1678, 0.5374], ["Ga", 0.3346, 0.4999, 0.5377], ["Ga", 0.4997, 0.8322, 0.5373], ["Ga", 0.4991, 0.3321, 0.5382], ["Ga", 0.6672, 0.6666, 0.5368], ["Ga", 0.8341, 0.0009, 0.5366], ["Ga", 0.6661, 0.1661, 0.537], ["Ga", 0.8332, 0.5004, 0.5372], ["Ga", 0.9998, 0.8342, 0.5373], ["Ga", 0.001, 0.3329, 0.537], ["N", 0.0, 0.5, 0.5235], ["N", 0.1667, 0.8333, 0.5235], ["N", 0.0, 0.0, 0.5235], ["N", 0.1667, 0.3333, 0.5235], ["N", 0.3333, 0.6667, 0.5235], ["N", 0.3333, 0.1667, 0.5235], ["N", 0.5, 0.5, 0.5235], ["N", 0.6667, 0.8333, 0.5235], ["N", 0.5, 0.0, 0.5235], ["N", 0.6667, 0.3333, 0.5235], ["N", 0.8333, 0.6667, 0.5235], ["N", 0.8333, 0.1667, 0.5235], ["Ga", 0.0, 0.5, 0.4822], ["Ga", 0.1667, 0.8333, 0.4822], ["Ga", 0.0, 0.0, 0.4822], ["Ga", 0.1667, 0.3333, 0.4822], ["Ga", 0.3333, 0.6667, 0.4822], ["Ga", 0.3333, 0.1667, 0.4822], ["Ga", 0.5, 0.5, 0.4822], ["Ga", 0.6667, 0.8333, 0.4822], ["Ga", 0.5, 0.0, 0.4822], ["Ga", 0.6667, 0.3333, 0.4822], ["Ga", 0.8333, 0.6667, 0.4822], ["Ga", 0.8333, 0.1667, 0.4822], ["N", 0.1667, 0.6667, 0.4687], ["N", 0.3333, 1.0, 0.4687], ["N", 0.1667, 0.1667, 0.4687], ["N", 0.3333, 0.5, 0.4687], ["N", 0.5, 0.8333, 0.4687], ["N", 0.5, 0.3333, 0.4687], ["N", 0.6667, 0.6667, 0.4687], ["N", 0.8333, 1.0, 0.4687], ["N", 0.6667, 0.1667, 0.4687], ["N", 0.8333, 0.5, 0.4687], ["N", 0.0, 0.8333, 0.4687], ["N", 1.0, 0.3333, 0.4687], ["Ga", 0.1667, 0.6667, 0.4274], ["Ga", 0.3333, 1.0, 0.4274], ["Ga", 0.1667, 0.1667, 0.4274], ["Ga", 0.3333, 0.5, 0.4274], ["Ga", 0.5, 0.8333, 0.4274], ["Ga", 0.5, 0.3333, 0.4274], ["Ga", 0.6667, 0.6667, 0.4274], ["Ga", 0.8333, 1.0, 0.4274], ["Ga", 0.6667, 0.1667, 0.4274], ["Ga", 0.8333, 0.5, 0.4274], ["Ga", 0.0, 0.8333, 0.4274], ["Ga", 1.0, 0.3333, 0.4274], ["N", 0.0, 0.5, 0.4139], ["N", 0.1667, 0.8333, 0.4139], ["N", 0.0, 0.0, 0.4139], ["N", 0.1667, 0.3333, 0.4139], ["N", 0.3333, 0.6667, 0.4139], ["N", 0.3333, 0.1667, 0.4139], ["N", 0.5, 0.5, 0.4139], ["N", 0.6667, 0.8333, 0.4139], ["N", 0.5, 0.0, 0.4139], ["N", 0.6667, 0.3333, 0.4139], ["N", 0.8333, 0.6667, 0.4139], ["N", 0.8333, 0.1667, 0.4139], ["Ga", 0.0, 0.5, 0.3726], ["Ga", 0.1667, 0.8333, 0.3726], ["Ga", 0.0, 0.0, 0.3726], ["Ga", 0.1667, 0.3333, 0.3726], ["Ga", 0.3333, 0.6667, 0.3726], ["Ga", 0.3333, 0.1667, 0.3726], ["Ga", 0.5, 0.5, 0.3726], ["Ga", 0.6667, 0.8333, 0.3726], ["Ga", 0.5, 0.0, 0.3726], ["Ga", 0.6667, 0.3333, 0.3726], ["Ga", 0.8333, 0.6667, 0.3726], ["Ga", 0.8333, 0.1667, 0.3726], ["N", 0.1667, 0.6667, 0.3591], ["N", 0.3333, 1.0, 0.3591], ["N", 0.1667, 0.1667, 0.3591], ["N", 0.3333, 0.5, 0.3591], ["N", 0.5, 0.8333, 0.3591], ["N", 0.5, 0.3333, 0.3591], ["N", 0.6667, 0.6667, 0.3591], ["N", 0.8333, 1.0, 0.3591], ["N", 0.6667, 0.1667, 0.3591], ["N", 0.8333, 0.5, 0.3591], ["N", 0.0, 0.8333, 0.3591], ["N", 1.0, 0.3333, 0.3591], ["H", 0.3333, 1.0, 0.3376], ["H", 0.1667, 0.1667, 0.3376], ["H", 0.3333, 0.5, 0.3376], ["H", 0.5, 0.8333, 0.3376], ["H", 0.6667, 0.6667, 0.3376], ["H", 0.6667, 0.1667, 0.3376], ["H", 0.8333, 0.5, 0.3376], ["H", 0.0, 0.8333, 0.3376], ["H", 1.0, 0.3333, 0.3376], ["Ga", 0.001, 0.5017, 0.001], ["Ga", 0.1591, 0.8311, 0.9999], ["Ga", 0.998, 0.0017, 0.9969], ["Ga", 0.1589, 0.3312, 0.9966], ["Ga", 0.3321, 0.6644, 0.005], ["Ga", 0.3275, 0.168, 0.9996], ["Ga", 0.5125, 0.4969, 0.9999], ["Ga", 0.6636, 0.8276, 0.9998], ["Ga", 0.4972, 0.0042, 0.0061], ["Ga", 0.6607, 0.3468, 0.0004], ["Ga", 0.8369, 0.6763, 0.9986], ["Ga", 0.8347, 0.1737, 0.9983], ["N", 0.1687, 0.667, 0.0147], ["N", 0.328, 0.9992, 0.013], ["N", 0.1614, 0.1686, 0.0124], ["N", 0.338, 0.4979, 0.0104], ["N", 0.4988, 0.8359, 0.0132], ["N", 0.4908, 0.3269, 0.0162], ["N", 0.6677, 0.6653, 0.0148], ["N", 0.8274, 0.0011, 0.0115], ["N", 0.6642, 0.1744, 0.0117], ["N", 0.8346, 0.5065, 0.0128], ["N", 0.9977, 0.84, 0.0142], ["N", 0.9996, 0.3352, 0.0147], ["Ga", 0.1655, 0.6666, 0.0555], ["Ga", 0.3304, 0.0002, 0.055], ["Ga", 0.1648, 0.1667, 0.0536], ["Ga", 0.3335, 0.4966, 0.0541], ["Ga", 0.5012, 0.8333, 0.0558], ["Ga", 0.4985, 0.3322, 0.0558], ["Ga", 0.6676, 0.6659, 0.055], ["Ga", 0.834, 0.0006, 0.0534], ["Ga", 0.6691, 0.1702, 0.0547], ["Ga", 0.8339, 0.502, 0.0542], ["Ga", 0.9984, 0.8345, 0.0544], ["Ga", 0.0006, 0.3336, 0.0547], ["N", 0.0, 0.5, 0.0683], ["N", 0.1667, 0.8333, 0.0683], ["N", 0.0, 0.0, 0.0683], ["N", 0.1667, 0.3333, 0.0683], ["N", 0.3333, 0.6667, 0.0683], ["N", 0.3333, 0.1667, 0.0683], ["N", 0.5, 0.5, 0.0683], ["N", 0.6667, 0.8333, 0.0683], ["N", 0.5, 0.0, 0.0683], ["N", 0.6667, 0.3333, 0.0683], ["N", 0.8333, 0.6667, 0.0683], ["N", 0.8333, 0.1667, 0.0683], ["Ga", 0.0, 0.5, 0.1095], ["Ga", 0.1667, 0.8333, 0.1095], ["Ga", 0.0, 0.0, 0.1095], ["Ga", 0.1667, 0.3333, 0.1095], ["Ga", 0.3333, 0.6667, 0.1095], ["Ga", 0.3333, 0.1667, 0.1095], ["Ga", 0.5, 0.5, 0.1095], ["Ga", 0.6667, 0.8333, 0.1095], ["Ga", 0.5, 0.0, 0.1095], ["Ga", 0.6667, 0.3333, 0.1095], ["Ga", 0.8333, 0.6667, 0.1095], ["Ga", 0.8333, 0.1667, 0.1095], ["N", 0.1667, 0.6667, 0.1231], ["N", 0.3333, 1.0, 0.1231], ["N", 0.1667, 0.1667, 0.1231], ["N", 0.3333, 0.5, 0.1231], ["N", 0.5, 0.8333, 0.1231], ["N", 0.5, 0.3333, 0.1231], ["N", 0.6667, 0.6667, 0.1231], ["N", 0.8333, 1.0, 0.1231], ["N", 0.6667, 0.1667, 0.1231], ["N", 0.8333, 0.5, 0.1231], ["N", 0.0, 0.8333, 0.1231], ["N", 1.0, 0.3333, 0.1231], ["Ga", 0.1667, 0.6667, 0.1643], ["Ga", 0.3333, 1.0, 0.1643], ["Ga", 0.1667, 0.1667, 0.1643], ["Ga", 0.3333, 0.5, 0.1643], ["Ga", 0.5, 0.8333, 0.1643], ["Ga", 0.5, 0.3333, 0.1643], ["Ga", 0.6667, 0.6667, 0.1643], ["Ga", 0.8333, 1.0, 0.1643], ["Ga", 0.6667, 0.1667, 0.1643], ["Ga", 0.8333, 0.5, 0.1643], ["Ga", 0.0, 0.8333, 0.1643], ["Ga", 1.0, 0.3333, 0.1643], ["N", 0.0, 0.5, 0.1778], ["N", 0.1667, 0.8333, 0.1778], ["N", 0.0, 0.0, 0.1778], ["N", 0.1667, 0.3333, 0.1778], ["N", 0.3333, 0.6667, 0.1778], ["N", 0.3333, 0.1667, 0.1778], ["N", 0.5, 0.5, 0.1778], ["N", 0.6667, 0.8333, 0.1778], ["N", 0.5, 0.0, 0.1778], ["N", 0.6667, 0.3333, 0.1778], ["N", 0.8333, 0.6667, 0.1778], ["N", 0.8333, 0.1667, 0.1778], ["Ga", 0.0, 0.5, 0.2191], ["Ga", 0.1667, 0.8333, 0.2191], ["Ga", 0.0, 0.0, 0.2191], ["Ga", 0.1667, 0.3333, 0.2191], ["Ga", 0.3333, 0.6667, 0.2191], ["Ga", 0.3333, 0.1667, 0.2191], ["Ga", 0.5, 0.5, 0.2191], ["Ga", 0.6667, 0.8333, 0.2191], ["Ga", 0.5, 0.0, 0.2191], ["Ga", 0.6667, 0.3333, 0.2191], ["Ga", 0.8333, 0.6667, 0.2191], ["Ga", 0.8333, 0.1667, 0.2191], ["N", 0.1667, 0.6667, 0.2326], ["N", 0.3333, 1.0, 0.2326], ["N", 0.1667, 0.1667, 0.2326], ["N", 0.3333, 0.5, 0.2326], ["N", 0.5, 0.8333, 0.2326], ["N", 0.5, 0.3333, 0.2326], ["N", 0.6667, 0.6667, 0.2326], ["N", 0.8333, 1.0, 0.2326], ["N", 0.6667, 0.1667, 0.2326], ["N", 0.8333, 0.5, 0.2326], ["N", 0.0, 0.8333, 0.2326], ["N", 1.0, 0.3333, 0.2326], ["H", 0.3333, 1.0, 0.2541], ["H", 0.1667, 0.1667, 0.2541], ["H", 0.3333, 0.5, 0.2541], ["H", 0.5, 0.8333, 0.2541], ["H", 0.6667, 0.6667, 0.2541], ["H", 0.6667, 0.1667, 0.2541], ["H", 0.8333, 0.5, 0.2541], ["H", 0.0, 0.8333, 0.2541], ["H", 1.0, 0.3333, 0.2541], ["O", 0.4082, 0.8784, 0.8913], ["O", 0.0015, 0.0165, 0.9592], ["O", 0.6208, 0.1192, 0.6689], ["O", 0.9967, 0.6213, 0.6713], ["Si", 0.5782, 0.2146, 0.7854], ["O", 0.4306, 0.2325, 0.8412], ["Si", 0.0046, 0.4866, 0.6605], ["Si", 0.0182, 0.7451, 0.65], ["O", 0.8459, 0.6451, 0.724], ["O", 0.6182, 0.5832, 0.9264], ["O", 0.5275, 0.0599, 0.8509], ["O", 0.8454, 0.0046, 0.6731], ["O", 0.9623, 0.3689, 0.9155], ["O", 0.234, 0.2133, 0.78], ["Si", 0.0703, 0.9364, 0.8735], ["O", 0.1358, 0.5323, 0.8436], ["Si", 0.146, 0.0517, 0.6499], ["Si", 0.78, 0.2755, 0.7353], ["O", 0.5728, 0.8609, 0.667], ["O", 0.0667, 0.896, 0.6643], ["O", 0.6148, 0.4411, 0.9707], ["O", 0.7216, 0.3565, 0.7163], ["O", 0.8548, 0.6765, 0.6346], ["Si", 0.011, 0.3606, 0.7696], ["Si", 0.2728, 0.8873, 0.9002], ["O", 0.1756, 0.365, 0.8796], ["O", 0.0354, 0.921, 0.908], ["Si", 0.2381, 0.4671, 0.8512], ["Sc", 0.4109, 0.538, 0.712], ["Si", 0.1648, 0.1531, 0.7116], ["O", 0.2011, 0.0354, 0.7208], ["O", 0.1603, 0.1576, 0.6767], ["O", 0.9994, 0.4785, 0.6274], ["Si", 0.882, 0.0866, 0.7419], ["O", 0.2841, 0.1055, 0.6315], ["O", 0.8301, 0.71, 0.9603], ["Si", 0.7265, 0.5038, 0.7102], ["O", 0.2721, 0.2296, 0.9106], ["O", 0.3326, 0.6263, 0.6309], ["Sc", 0.855, 0.7658, 0.7564], ["Si", 0.3307, 0.8103, 0.7113], ["O", 0.6686, 0.0946, 0.8989], ["O", 0.6801, 0.3254, 0.8694], ["O", 0.9322, 0.7904, 0.7976], ["O", 0.1123, 0.786, 0.9649], ["O", 0.3747, 0.6935, 0.7158], ["O", 0.8454, 0.2223, 0.9616], ["O", 0.4502, 0.7981, 0.8219], ["Sc", 0.2564, 0.1935, 0.8224], ["O", 0.1973, 0.9768, 0.8153], ["O", 0.7911, 0.8705, 0.9244], ["O", 0.3727, 0.8928, 0.6813], ["O", 0.027, 0.06, 0.6302], ["Si", 0.5656, 0.4739, 0.7608], ["O", 0.3369, 0.187, 0.9623], ["Sc", 0.0006, 0.6541, 0.9369], ["O", 0.145, 0.727, 0.807], ["Si", 0.0416, 0.5613, 0.8211], ["Si", 0.5619, 0.9781, 0.8777], ["O", 0.5795, 0.4866, 0.7252], ["O", 0.5798, 0.5252, 0.6293], ["O", 0.3323, 0.0255, 0.9209], ["Si", 0.5225, 0.7367, 0.8434], ["O", 0.5275, 0.2972, 0.9234], ["O", 0.1761, 0.3455, 0.6323], ["O", 0.0032, 0.4425, 0.7967], ["Si", 0.2133, 0.9072, 0.7348], ["O", 0.8755, 0.3318, 0.6708], ["O", 0.6063, 0.869, 0.866], ["O", 0.8242, 0.9252, 0.7487], ["O", 0.0085, 0.4993, 0.9626], ["O", 0.1544, 0.7387, 0.9115], ["O", 0.3738, 0.9347, 0.7363], ["O", 0.2756, 0.3072, 0.7255], ["O", 0.2399, 0.3626, 0.8279], ["O", 0.1404, 0.4819, 0.6722], ["O", 0.1285, 0.7733, 0.6263], ["O", 0.4218, 0.4825, 0.762], ["O", 0.7883, 0.475, 0.9273], ["Si", 0.7407, 0.2365, 0.6493], ["O", 0.6354, 0.6948, 0.8328], ["Si", 0.697, 0.5989, 0.6526], ["O", 0.9383, 0.828, 0.8565], ["O", 0.6066, 0.7496, 0.965], ["Si", 0.5749, 0.2319, 0.8451], ["Sc", 0.7645, 0.2975, 0.9026], ["O", 0.9361, 0.1887, 0.7701], ["Si", 0.9898, 0.3518, 0.9477], ["O", 0.6876, 0.2162, 0.7632], ["Sc", 0.8078, 0.6812, 0.8307], ["Si", 0.145, 0.2169, 0.8912], ["Si", 0.9574, 0.9879, 0.9265], ["Si", 0.361, 0.1792, 0.929], ["O", 0.0176, 0.134, 0.7209], ["O", 0.6889, 0.3192, 0.6302], ["O", 0.7321, 0.8535, 0.6263], ["O", 0.6585, 0.2772, 0.8151], ["Si", 0.0967, 0.8421, 0.7972], ["O", 0.6935, 0.6047, 0.7751], ["O", 0.1151, 0.8648, 0.7626], ["O", 0.7016, 0.4965, 0.6763], ["O", 0.9089, 0.568, 0.8321], ["O", 0.2103, 0.9213, 0.8716], ["O", 0.4522, 0.0602, 0.7914], ["Si", 0.7102, 0.7312, 0.9432], ["Sc", 0.3711, 0.9193, 0.8205], ["Si", 0.5054, 0.9579, 0.6605], ["O", 0.1265, 0.3463, 0.9596], ["O", 0.7883, 0.1394, 0.7239], ["Si", 0.2663, 0.3414, 0.7609], ["O", 0.6997, 0.721, 0.6723], ["O", 0.3913, 0.5983, 0.8586], ["Si", 0.2655, 0.492, 0.651], ["O", 0.1638, 0.7679, 0.7151], ["O", 0.9385, 0.3955, 0.7435], ["O", 0.0016, 0.1342, 0.9101], ["O", 0.4658, 0.9593, 0.6283], ["O", 0.8205, 0.1681, 0.6301], ["Sc", 0.9756, 0.1799, 0.658], ["O", 0.5317, 0.3236, 0.7722], ["Si", 0.6375, 0.4514, 0.9356], ["O", 0.1721, 0.4147, 0.7612], ["O", 0.3727, 0.4872, 0.6736], ["O", 0.1245, 0.1046, 0.8652], ["Si", 0.7166, 0.8665, 0.6595]]}, "definitions": "The barrier for holes is the channel's valence edge less the insulator's, and that for electrons is the insulator's conduction edge less the channel's. By our own rule, the glass's valence edge passes over one filled level for every 20 anions, which in oxides usually puts it 0.2 to 0.7 eV under the highest, and with nitrogen can put it further. Its conduction edge passes over up to as many empty levels that are spread over fewer than ten atoms.", "run_times": ["r²SCAN and HSE06 on the channel's crystal (4 atoms): 11 s on 16 vCPUs (Intel Xeon).", "melt, quench and vibrations of the glass with PET-MAD, 6 runs (116 atoms): 1,742 to 3,213 s each on 4 vCPUs (AMD EPYC, Intel Xeon).", "r²SCAN relaxation of the glass in the DFT code, 6 runs (116 atoms): 104 to 599 s each on 16 vCPUs (AMD EPYC, Intel Xeon).", "levels of the glass in the DFT code, once with HSE06 and twice with dielectric-dependent PBE0, 6 runs (116 atoms): 260 to 508 s each on 16 vCPUs (AMD EPYC, Intel Xeon).", "melt and quench of the insulator on the channel with PET-MAD, 10 runs (293 atoms): 1,412 to 2,044 s each on 16 vCPUs (AMD EPYC).", "r²SCAN relaxation of the stack in the DFT code, 10 runs (383 atoms): 265 to 794 s each on 16 vCPUs (AMD EPYC, Intel Xeon)."]}